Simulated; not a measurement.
{"formula": "TaB2", "space_group": "P6/mmm", "property": "dilute substitutional solute", "of": {"solute": "W"}, "method": {"name": "r²SCAN supercell, relaxed in a fixed cell and corrected for its strain", "program": "dft", "known_error": "In pure non-magnetic metals, plain r²SCAN missed 22 measured heats of solution by 0.13 eV on average and up to 0.5, 32 changes of volume by 0.6 Å³ and up to 3.8, with transition metals' the worst, and 18 bindings with a vacancy by 0.07 eV and up to 0.2, and all three heats at saturation were 0.3 to 0.7 eV too high; no compound was checked."}, "notes": ["One atom of W took the place of one of Ta or B in a supercell of 81 atoms that repeats every 9.3 Å, and the atoms were relaxed in the fixed cell. Each of two unlike sites was calculated.", "No site between the atoms was calculated. Each relaxation kept its starting symmetry, so a lower form with less would have been missed. Zero-point motion and the entropy of vibrations are left out.", "The values leave out spin–orbit coupling."], "structure": {"cell": {"a": 3.09, "c": 3.306}, "sites": [["Ta", "1a", 0, 0, 0], ["B", "2d", "1/3", "2/3", 0.5]], "relaxed_in": "r²SCAN", "starting_structure": "a measured one from the Crystallography Open Database"}, "values": {"replaces": "Ta", "heat_of_solution_from_its_element_eV": 0.6, "chemical_potential_of_the_replaced_atom_for_that_heat_from_its_element_eV": -1.32, "heat_of_solution_at_saturation_eV": 0.94, "change_of_volume_Å3_per_solute_atom": -1.1, "strongest_binding_with_a_neighbouring_vacancy_eV": 0.15, "that_vacancy_is_of": "B"}, "ground_state": {"method": "r²SCAN", "program": "dft", "energy_above_hull_meV_per_atom": 65, "magnetic_order": "none"}, "notes_on_the_results": {"notes": ["Its heat of solution on Ta is 0.60 eV, counted from bcc W (space group Im-3m). That is for the growth of the host that favours the solute most, with a chemical potential, counted from the element at 0 K, of −1.32 eV for Ta, in equilibrium with solid Ta₅B₁₂ from our own calculations. It would be 6.48 eV on B, in the growth that favours each. At saturation the heat on Ta is 0.94 eV, with chemical potentials, counted from the elements at 0 K, of −0.34 eV for W and −1.32 eV for Ta, in equilibrium with solid Ta₅B₁₂ from our own calculations and solid TaWB₂ (structure by analogy). That heat depends on how stable solid Ta₅B₁₂ and solid TaWB₂ really are, for which only a predicted structure was used. The higher that is, the less dissolves. The host lies 65 meV per atom above its competing phases, which set the chemical potentials. Its own atoms' are on average that much higher, and one element's may be several times that, which would shift the heats.", "Relaxing moves the nearest atoms: 12 B by 0.01 Å inwards on average. By the cell's stress and the host's bulk modulus, each atom of W would shrink the crystal by 1.1 Å³, or 12% of a mean atom's volume. The W has next to no moment.", "Its binding energy with a vacancy of B at 2.43 Å is 0.15 eV, so they attract. There the W, which is on Ta, moves 0.05 Å towards the empty site. With other neighbours it is 0.07 eV for Ta at 3.09 Å and 0.05 eV for Ta at 3.31 Å. Each is counted from the solute and the vacancy in cells of their own, with every cell corrected for its strain. A lone vacancy takes −1.26 eV on Ta and −1.06 eV on B, in the growth for which the heat of solution is given."]}, "run_times": {"this_property": ["Choice of a supercell: 3 s on 16 vCPUs (AMD EPYC).", "r²SCAN single point, 3 runs (3 atoms, 7,938 k-points): 9 to 10 s each on 4 vCPUs, summing to 29 s.", "r²SCAN single point, 17 runs: from 25 s (81 atoms, 3×3×3 k-mesh, spin-polarised) to 5.8 min (80 atoms, 294 k-points) on 16 vCPUs (AMD EPYC), summing to 27 min.", "r²SCAN relaxation in a fixed cell, 14 runs (3×3×3 k-mesh): from 18 s (81 atoms, 4 steps) to 63 s (80 atoms, 5 steps) on 16 vCPUs (AMD EPYC), summing to 8.0 min.", "Together these used 9.4 vCPU-hours.", "Its runs, timed or not, include those on the perfect crystal, but not any shared ones behind its elements' energies and its competing phases."]}}